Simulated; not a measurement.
{"material": "amorphous As₂₀Ge₁₀Te₄₈S₂₂", "family": "selector and phase-change alloys", "design": {"base": "Te", "second": "Ge", "second_percent": 10, "third": "S", "third_percent": 22, "fourth": "As", "fourth_percent": 20}, "nominal_atomic_percent": {"As": 20.0, "Ge": 10.0, "S": 22.0, "Te": 48.0}, "method": "One cell of this glass, which learned potentials quenched from the melt and DFT then relaxed. One cell's values scatter about the glass's. The melts were cooled under a load, which was chosen to bring six trial glasses near their measured densities. So fast a quench leaves more disorder than a real glass has, and the composition may really crystallise or unmix. VASP then calculated the cells in r²SCAN+rVV10 at one k-point, without spin. A cell counts as relaxed if no force is over 0.15 eV/Å. A learned potential proposes how the ions follow a strain or a field, and directions in which it slides are pinned. That can leave one cell's modulus a fifth too high. The moduli are Voigt's averages, an upper bound. Neighbours are counted within 0.4 Å of the sum of their covalent radii but not across four-membered rings, and their means are over the atoms. The mean bond length averages each kind of bond's median. The formation energy is from the elements' crystals and molecules, whose runs had their own cutoff and k-meshes, with no correction. The electrons' responses are plain r²SCAN's. The spectrum is of independent electrons on a finer mesh, with the empty bands raised by HSE06's shift. Tauc's line is fitted where α is 100,000 to 400,000 per cm. The index is at 1550 nm, from that spectrum alone. The index leaves out the defects' absorption, below the Tauc gap or under 0.25 eV in r²SCAN. A nearly gapless cell's index can be a fifth from the others'.", "check_against_measurements": {"summary": "Against measurements on chalcogenide films and glasses, this method's mean error, and its root-mean-square error in a change, were: density 3% low and 4% (32 cases, and 1 with no value); Young's modulus 14% low and 20% (32 cases); index 7% high and 11% (18 cases); dielectric constant κ 4% high and 24% (8 cases, and 2 with no value); Tauc gap 22% low and 29% (27 cases). Over amorphous materials of all sorts, they were 1% high and 2% for 50 bond lengths, and 1% high and 13% for 53 coordination numbers. Between like materials the Tauc gap did no better than predicting no change. There were too few cases to judge dielectric constant κ. No formation energy or thermal conductivity was compared.", "properties": {"density": {"bar": "met", "least_change_taken_as_resolved": "10%"}, "Young's modulus": {"bar": "missed, with an error in a change of 20%, against a bar of 13% and 44% for predicting no change", "least_change_taken_as_resolved": "22%"}, "refractive index": {"bar": "missed, with an error in a change of 11%, against a bar of 3.5% and 22% for predicting no change", "least_change_taken_as_resolved": "13%"}, "mean bond length": {"bar": "missed, with an error in a change of 2.7% among films, against a bar of 2% and 22% for predicting no change", "least_change_taken_as_resolved": "4%"}, "mean coordination number": {"bar": "missed, with an error in a change of 13% (15% among films), against a bar of 10% and 69% for predicting no change", "least_change_taken_as_resolved": "17%"}}, "failed": {"Tauc gap, between like materials": "an error in a change of 29%, against a bar of 9% and 24% for predicting no change"}}, "atoms_in_the_cell": {"As": 20, "Ge": 10, "S": 22, "Te": 48}, "density_g_per_cm3": 4.635, "youngs_modulus_gpa": 15.694, "mean_coordination": 2.44, "mean_bond_length_angstrom": 2.532, "formation_energy_ev_per_atom": 0.013, "bulk_modulus_gpa": 12.839, "shear_modulus_gpa": 6.054, "failures": [], "structure_from_the_learned_potential": {"cubic_cell_side_angstrom": 14.684, "positions_angstrom": {"As": [[1.049, 4.064, 7.415], [2.564, 6.454, 12.922], [7.632, 13.723, 3.087], [7.078, 12.148, 14.116], [1.343, 10.794, 4.439], [2.07, 12.484, 12.379], [12.182, 8.895, 8.341], [10.693, 5.692, 8.836], [12.03, 8.669, 13.287], [12.209, 11.585, 11.766], [11.342, 1.558, 4.806], [8.161, 4.173, 14.622], [11.797, 0.586, 13.409], [7.234, 13.776, 9.326], [4.499, 12.186, 12.021], [4.189, 14.127, 5.38], [8.366, 4.01, 11.412], [2.441, 9.083, 0.592], [10.923, 6.383, 13.345], [8.633, 9.397, 13.997]], "Ge": [[8.908, 1.782, 8.172], [14.637, 13.513, 14.493], [10.556, 0.079, 11.301], [4.206, 12.464, 3.58], [8.34, 6.58, 3.73], [1.276, 10.484, 13.619], [11.018, 7.17, 2.641], [5.539, 6.261, 4.562], [3.917, 3.505, 5.682], [3.416, 9.356, 4.734]], "S": [[2.16, 13.757, 14.252], [14.172, 11.335, 0.066], [9.672, 3.346, 13.179], [7.715, 10.638, 0.997], [10.73, 9.711, 0.125], [6.783, 4.836, 12.817], [7.114, 7.736, 5.171], [11.072, 9.552, 11.404], [8.967, 7.738, 1.952], [5.106, 11.028, 13.815], [10.543, 7.538, 7.563], [3.841, 8.121, 13.793], [1.85, 4.356, 5.339], [10.348, 5.988, 4.446], [6.82, 5.073, 3.112], [2.162, 12.075, 2.774], [5.263, 5.112, 6.421], [13.701, 14.295, 12.578], [8.412, 11.127, 12.555], [11.238, 12.89, 10.196], [5.191, 10.479, 3.899], [9.021, 14.221, 8.036]], "Te": [[14.267, 11.021, 10.118], [3.551, 4.542, 14.55], [0.393, 8.9, 11.686], [4.133, 12.446, 7.398], [8.004, 1.732, 2.693], [3.873, 6.125, 10.657], [1.241, 4.126, 1.356], [6.605, 2.068, 0.278], [5.441, 13.68, 1.667], [1.573, 4.039, 10.871], [3.014, 2.278, 12.346], [11.719, 13.234, 2.408], [3.851, 10.335, 10.219], [6.636, 2.781, 8.94], [4.581, 2.687, 3.3], [9.155, 6.508, 10.793], [13.697, 0.314, 1.718], [7.988, 14.632, 11.721], [4.032, 1.909, 7.74], [9.484, 3.039, 5.97], [7.803, 11.165, 9.361], [11.237, 11.096, 7.194], [13.155, 6.163, 9.843], [14.231, 8.643, 6.493], [12.914, 4.986, 12.292], [3.009, 0.184, 10.367], [6.842, 10.867, 6.841], [13.234, 4.519, 6.741], [6.753, 14.527, 5.425], [10.959, 2.204, 9.787], [14.633, 7.491, 3.469], [0.473, 0.267, 9.267], [13.199, 3.355, 4.257], [9.438, 10.32, 5.375], [2.182, 1.697, 2.461], [5.71, 8.392, 10.727], [12.489, 9.215, 3.272], [0.362, 7.401, 0.633], [3.459, 7.151, 3.316], [1.149, 1.435, 6.848], [3.975, 8.67, 7.195], [12.19, 5.527, 0.986], [1.372, 12.342, 6.614], [10.361, 2.821, 1.832], [12.302, 0.243, 6.939], [10.432, 13.327, 14.497], [1.558, 7.404, 7.958], [13.332, 13.079, 5.17]]}}, "structure_relaxed_by_dft": {"cubic_cell_side_angstrom": 14.803, "positions_angstrom": {"As": [[0.777, 3.67, 7.405], [2.345, 6.471, 13.131], [7.879, 13.926, 2.125], [6.981, 12.166, 14.164], [1.579, 11.04, 4.653], [2.06, 12.639, 12.497], [12.669, 8.76, 8.754], [10.889, 5.724, 8.974], [12.07, 8.933, 13.391], [12.335, 11.932, 11.906], [10.739, 1.295, 5.046], [8.51, 4.453, 14.755], [11.961, 0.762, 13.542], [7.103, 13.586, 9.847], [4.461, 12.287, 12.047], [5.334, 14.16, 5.283], [8.176, 4.433, 11.469], [2.402, 9.2, 0.589], [10.875, 6.706, 13.254], [8.679, 9.5, 14.119]], "Ge": [[8.425, 1.79, 8.445], [14.73, 13.715, 14.582], [10.601, 0.241, 11.482], [4.478, 12.651, 3.536], [8.412, 6.651, 3.833], [1.224, 10.611, 13.711], [11.126, 7.22, 2.706], [5.576, 6.27, 4.65], [3.861, 3.455, 5.805], [3.604, 9.506, 4.679]], "S": [[2.16, 13.889, 14.389], [14.251, 11.534, 0.034], [9.635, 3.572, 12.991], [7.577, 10.633, 0.953], [10.74, 9.862, 0.182], [6.647, 5.083, 12.842], [7.139, 7.749, 5.3], [11.214, 9.918, 11.519], [9.053, 7.805, 2.04], [5.119, 10.925, 13.664], [11.13, 7.519, 7.639], [3.705, 8.097, 13.929], [1.742, 4.174, 5.414], [10.434, 6.113, 4.566], [6.921, 5.078, 3.269], [2.285, 12.485, 3.068], [5.168, 5.133, 6.525], [13.876, 14.564, 12.659], [8.577, 11.316, 12.754], [11.33, 13.22, 10.334], [5.306, 10.575, 3.691], [8.296, 14.383, 8.091]], "Te": [[14.437, 11.388, 10.239], [3.373, 4.488, 14.629], [0.324, 9.145, 11.704], [4.821, 12.458, 7.277], [7.963, 1.702, 2.618], [3.481, 6.194, 10.771], [1.135, 4.038, 1.443], [6.726, 2.562, 0.28], [5.339, 13.853, 1.406], [1.324, 3.922, 11.035], [2.799, 2.147, 12.453], [11.909, 13.41, 2.55], [3.852, 10.567, 10.064], [6.209, 2.893, 9.362], [4.593, 2.729, 3.41], [9.524, 6.924, 10.938], [13.827, 0.386, 1.726], [8.056, 14.754, 12.016], [4.057, 1.806, 7.873], [9.03, 2.952, 6.196], [8.123, 11.083, 9.72], [12.063, 11.034, 7.511], [13.339, 5.776, 9.951], [14.671, 8.737, 6.876], [13.046, 5.309, 12.66], [2.728, 0.091, 10.42], [7.644, 10.77, 7.058], [13.158, 4.342, 6.616], [7.76, 13.292, 4.676], [10.692, 2.192, 9.729], [0.001, 7.792, 3.57], [0.212, 0.258, 9.197], [12.734, 2.913, 4.341], [10.154, 10.422, 5.674], [2.252, 1.687, 2.458], [5.357, 8.376, 10.734], [12.574, 9.333, 3.169], [0.387, 7.491, 0.792], [3.561, 7.23, 3.321], [1.023, 1.133, 6.719], [4.15, 8.826, 7.165], [12.286, 5.454, 1.141], [2.067, 12.422, 6.861], [10.33, 3.344, 1.707], [11.813, 14.662, 6.976], [10.692, 13.561, 14.563], [2.018, 7.053, 7.241], [13.519, 13.511, 5.172]]}}, "run_times": ["melt and quench on a learned NEP in LAMMPS, and an anneal on PET-MAD-S 1.6, 6 runs (100 atoms): 761 to 1,229 s each on 4 vCPUs (AMD EPYC, Intel Xeon).", "r²SCAN+rVV10 relaxation in VASP, 6 runs (100 atoms): 1,680 to 3,949 s each on 16 vCPUs (AMD EPYC, Intel Xeon).", "a step, with no result, 4 runs: 85 to 6,088 s each on 16 vCPUs (AMD EPYC).", "r²SCAN+rVV10 elastic constants in VASP, 6 runs (100 atoms): 1,182 to 2,084 s each on 16 vCPUs (AMD EPYC, Intel Xeon).", "HSE06 levels in VASP, 4 runs (100 atoms): 197 to 271 s each on 16 vCPUs (AMD EPYC, Intel Xeon).", "r²SCAN optical spectrum in VASP, 4 runs (100 atoms): 510 to 935 s each on 16 vCPUs (AMD EPYC, Intel Xeon)."]}